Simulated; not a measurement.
{"formula": "Ni", "space_group": "Fm-3m", "property": "relaxed structure and ground state", "method": {"name": "B3LYP", "program": "dft", "in_general": "The crystal is relaxed with density functional theory in a plane-wave PAW code, using B3LYP, a hybrid functional that was fitted to molecules, with a fifth of exact exchange, with spin. DFT starts from a learned potential's guess (PET-MAD or PET-OMat) where that lies near the starting structure, and from the starting structure too where the guess goes far. A few collinear magnetic orders are tried wherever a moment survives, and the relaxation keeps the starting symmetry unless such an order lowers it. All this is at 0 K, for perfectly ordered crystals, without zero-point energy, spin–orbit coupling, a Hubbard U or long-range dispersion forces. Here r²SCAN relaxes each crystal first and searches its magnetic orders. B3LYP then relaxes it again on a coarser k-mesh, and its energy is corrected to the usual mesh by the change that r²SCAN shows between the two. In HSE06, where we tested it, that leaves an error of about 2 meV per atom in an insulator, and up to 20 in a metal. Where both functionals give a crystal no moments and a gap of over 0.15 eV, and r²SCAN shows that the coarser mesh displaces its structure, that is corrected in the same way.", "caveats": ["In a magnetic alloy or element, B3LYP has several states of the d orbitals, and one of lower symmetry may lie below this one. In our tests in HSE06 one did in four of eight such metals, by 0.04 to 0.21 eV per atom. Opposed spins can themselves lower the symmetry and reach such a state, so the difference between the two orders may be off by as much.", "Elemental Ni's magnetic order and energy are in doubt, since its d orbitals have several states. In our tests in HSE06, a ferromagnet of lower symmetry lay 0.05 eV per atom below the cubic one that was compared."]}, "notes": ["In a magnetic alloy or element, B3LYP has several states of the d orbitals, and one of lower symmetry may lie below this one. In our tests in HSE06 one did in four of eight such metals, by 0.04 to 0.21 eV per atom. Opposed spins can themselves lower the symmetry and reach such a state, so the difference between the two orders may be off by as much.", "B3LYP began from r²SCAN's result, and ran on a coarser k-mesh. Its energy is corrected to the usual mesh by the change that r²SCAN shows between the two, which in a metal leaves it uncertain by 5 to 20 meV per atom.", "Elemental Ni's magnetic order and energy are in doubt, since its d orbitals have several states. In our tests in HSE06, a ferromagnet of lower symmetry lay 0.05 eV per atom below the cubic one that was compared."], "values": {"volume_Å3_per_atom": 11.17, "density_g_per_cm3": 8.73, "formation_energy_eV_per_atom": 0.001, "band_gap_eV": 0.0, "magnetic_order": "ferromagnetic", "net_spin_moment_μB_per_formula_unit": 0.78, "largest_atomic_spin_moment_μB": 0.88}, "structure": {"cell": {"a": 3.548}, "sites": [["Ni", "4a", 0, 0, 0]], "relaxed_in": "B3LYP", "starting_structure": "a measured one from the Crystallography Open Database", "before_relaxation": {"space_group": "Fm-3m", "cell": {"a": 3.524}, "sites": [["Ni", "4a", 0, 0, 0]]}}, "measured": ["Measured at 293 K: a = 3.524 Å (Suh et al., Journal of Materials Science, 1988; COD 9013024). The relaxed volume is 2.1% larger."], "notes_on_the_results": {"notes": ["Relaxed Ni: space group Fm-3m, 1 atom in the primitive cell, 11.17 Å³ per atom, 8.73 g/cm³", "Neighbours: Ni has 12 Ni at 2.51 Å [cuboctahedron].", "Formation energy: 0.001 eV per atom, from ferromagnetic fcc Ni (space group Fm-3m).", "Magnetism: ferromagnetic, with a net moment of 0.78 μB per formula unit (μ₀M = 0.814 T). The moments within atomic spheres, whose radii are about 0.4 of each atom's shortest bond and so grow with it, are Ni 0.88 μB. r²SCAN searched the magnetic orders from seven collinear starts, and its best with opposed spins was then relaxed in B3LYP too. In B3LYP that lies 71 meV per Ni above parallel spins, give or take 20 on these k-meshes. In r²SCAN itself, the best order with opposed spins lies 92 meV per Ni above parallel spins.", "r²SCAN had relaxed the crystal to 10.52 Å³ per atom.", "Band gap (B3LYP): none, so it is a metal."]}, "run_times": {"this_calculation": ["r²SCAN single point, 15 runs: from 1 s (1 atom, 9×9×9 k-mesh, spin-polarised) to 25 s (2 atoms, 8,788 k-points, spin-polarised) on 4 vCPUs, summing to 1.9 min.", "r²SCAN relaxation, 3 runs (spin-polarised): from 15 s (1 atom, 27×27×27 k-mesh, 4 steps) to 24 s (2 atoms, 4,000 k-points, 5 steps) on 4 vCPUs (Intel Xeon), summing to 55 s.", "r²SCAN relaxation (2 atoms, 10,976 k-points, spin-polarised, 5 steps): 27 s on 16 vCPUs (Intel Xeon).", "B3LYP single point, 4 runs (spin-polarised): from 60 s (1 atom, 16×16×16 k-mesh) to 6.6 min (2 atoms, 2,048 k-points) on 16 vCPUs (AMD EPYC), summing to 14 min.", "B3LYP relaxation, 2 runs (spin-polarised): 6.2 min (1 atom, 16×16×16 k-mesh, 5 steps) and 17 min (2 atoms, 2,048 k-points, 9 steps) on 16 vCPUs.", "Together these used 10 vCPU-hours."]}}